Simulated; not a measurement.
{"formula": "Ca2Ge", "space_group": "Pnma", "property": "point defect", "of": {"defect": "B on Ge's site"}, "method": {"name": "HSE06 supercell at one k-point, with the atoms held where r²SCAN left them after a search in PBEsol, and corrected for its size", "program": "VASP 6.6.1, with our DFT code for the band gap and the permittivities, our DFT code for the step to the valence-band top, and pydefect 0.10.1 for the correction", "known_error": "Only two deep acceptors' levels were checked, which were 0.06 and 0.13 eV deeper than measured. Any check of this hybrid's levels against measurement, here or in the notes, used r²SCAN's step from the supercell's highest filled level to the valence-band top. None was repeated with the hybrid's own step, which is used here. That step is calculated in our DFT code, and is taken to be the same in VASP."}, "notes": ["Charges from +1 to −1 were calculated, in a supercell of 48 atoms whose images lie 11.8 Å apart. There, at one mean-value k-point, away from Γ, VASP relaxed eight defect structures with PBEsol, and then, with r²SCAN, the best at each charge that the defect held. A relaxation stops, often at its first step in the second functional, once it is predicted to gain under 4 meV more in the first or 8 meV in the second, and that gain is counted. One that runs out of steps may have up to 50 meV left. The size correction (after Kumagai and Oba) uses a static permittivity of 23 to 27 by axis.", "Only the nearest neighbours are listed, so longer bonds may be left out."], "caution": "Some of these results are doubtful; see the notes after them.", "structure": {"cell": {"a": 7.654, "b": 4.832, "c": 9.015}, "sites": [["Ca", "4c", 0.0188, 0.25, 0.1768], ["Ca", "4c", 0.1531, 0.25, 0.5757], ["Ge", "4c", 0.2536, 0.25, 0.8966]], "relaxed_in": "r²SCAN", "starting_structure": "a calculated one from the Materials Project"}, "values": {"host_band_gap_eV": 0.74, "stable_charges": [0, -1], "transition_levels": [{"charges": "0/-1", "above_valence_band_eV": 0.33, "below_conduction_band_eV": 0.41}]}, "ground_state": {"method": "r²SCAN", "program": "our DFT code", "energy_above_hull_meV_per_atom": 0, "magnetic_order": "none"}, "notes_on_the_results": {"notes": ["VASP then ran HSE06 on two of the defect's structures and on the perfect cell, with the atoms held. Those are the states that were stable in r²SCAN or might become so, and the hybrid hasn't tested any other charge. The valence-band top is the perfect cell's highest level, moved by HSE06's own step from its k-point to the true top, and the gap of 0.7 eV is HSE06's by our DFT code. The step from the perfect cell's highest filled level to the valence-band top is 0.17 eV, by two HSE06 runs in our DFT code on r²SCAN's structures: the perfect supercell at its one k-point, and the crystal's own cell on a k-mesh. Having only one k-point shifts that level, usually downwards through the exact exchange, and counting the step from it cancels that error.", "As the Fermi level rises through the gap, the defect's charge goes from 0 to −1. (0/−1) lies 0.33 eV above the valence-band top and 0.41 eV below the conduction-band bottom. No positive state was found to be stable in the gap.", "Counting from the valence-band top, the study from r²SCAN's energies, in the same gap, has (0/−1) at 0.34 eV.", "At a charge of −1, it has 7 Ca at 2.76 to 3.20 Å, where Ge had 9 Ca at 2.99 to 3.58 Å (of which 2 Ca are now 3.78 to 3.81 Å away). At a charge of 0, with one unpaired electron and 49% of the atoms' spin on one B, it has 7 Ca at 2.80 to 3.24 Å, where Ge had 9 Ca at 2.99 to 3.58 Å (of which 2 Ca are now 3.83 Å away).", "Another form of this crystal is 1 meV per atom lower, so this one may be unstable to a distortion that this supercell can't hold.", "The remaining notes are on the crystal's structure and ground state.", "At its size, the gap in r²SCAN is typically 20 to 40% too narrow, by our tests, and can be under half the real one."]}, "run_times": {"this_property": ["Our DFT code, r²SCAN single point (12 atoms, 45 k-points): 9 s on 4 vCPUs (AMD EPYC).", "Our DFT code, HSE06 single point with band energies (12 atoms, 54 k-points, bands at 3 k-points): 2.9 min on 16 vCPUs (AMD EPYC).", "Our DFT code, r²SCAN single point with band energies (12 atoms, 72 k-points, bands at 4 k-points): 10 s on 4 vCPUs (AMD EPYC).", "Our DFT code, r²SCAN DFPT Γ-point phonons, permittivity and Born charges with their ground state (12 atoms, 120 k-points, further k-points of its own for the field's response): 1.8 min on 16 vCPUs (AMD EPYC).", "pydefect, finite-size charge corrections, 8 runs: 2 s each on 4 vCPUs (AMD EPYC), summing to 16 s.", "Our DFT code, HSE06 single point of the perfect supercell for the step to the valence-band top (48 atoms, 1 k-point): 23 s on 16 vCPUs (Intel Xeon).", "Our DFT code, HSE06 single point with band edges for the step to the valence-band top (12 atoms, 60 k-points): 24 s on 16 vCPUs (Intel Xeon).", "Its runs, timed or not, include those on the perfect crystal, and the semilocal search for the defect's structures."]}}